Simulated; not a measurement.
{"formula": "Ba3ZrV2O9", "space_group": "C2", "property": "refractive index and optical absorption", "method": {"name": "r²SCAN+U by independent particles, moved to HSE06's gap, without excitons, local fields, phonons or spin–orbit coupling", "program": "dft", "known_error": "We have no test on magnets, and in our tests on 54 other crystals with direct gaps over 1.2 eV, it missed the refractive index measured below the gap by 3% on average."}, "notes": ["The onsets share the error of HSE06's gap. In our tests on seven magnetic oxides of Ti or V, HSE06's gap was 0.9 to 2.2 eV wider than the measured one.", "The remaining notes are on the crystal's structure and ground state.", "r²SCAN+U can choose the wrong magnetic order, or give one to a crystal that really has none.", "A U can give moments to a compound with one d electron that really has none, as it does the metal SrVO₃, and VO₂, whose ions really pair.", "With a U, an order of the d orbitals can distort a crystal far more than it really does."], "caution": "Some of these results are doubtful; see the notes after them.", "structure": {"cell": {"a": 9.952, "b": 5.704, "c": 7.016, "beta": 90.56}, "sites": [["Ba", "2a", 0, 0, 0], ["Ba", "4c", 0.1667, 0.4995, 0.3278], ["Zr", "2b", 0, 0.9982, 0.5], ["V", "4c", 0.1635, 0.4904, 0.8353], ["O", "2a", 0, 0.507, 0], ["O", "4c", 0.0841, 0.2593, 0.6739], ["O", "4c", 0.089, 0.7409, 0.6792], ["O", "4c", 0.1715, 0, 0.3305], ["O", "4c", 0.2459, 0.2852, 0.9919]], "relaxed_in": "r²SCAN+U (U = 1 eV on V)", "starting_structure": "a calculated one from the Alexandria database"}, "values": {"refractive_index_at_long_wavelengths": 2.23, "electronic_permittivity": 4.99, "refractive_index_at_589_nm": 2.35, "refractive_index_at_589_nm_by_polarisation": {"along b": 2.3, "at 44° from c": 2.33, "at 44° from a": 2.4}, "birefringence_at_long_wavelengths": 0.039, "birefringence_at_589_nm": 0.105, "abbe_number": null, "onset_of_direct_absorption_at_1_per_μm_eV": 2.95, "onset_above_band_gap_eV": 0.41, "onset_of_direct_absorption_at_10_per_μm_eV": 3.0, "direct_absorption_at_589_nm_per_μm": 0, "efficiency_of_an_ideal_solar_cell_0.5_μm_thick_by_direct_absorption_percent": 4.3}, "ground_state": {"method": "r²SCAN+U", "program": "dft", "energy_above_hull_meV_per_atom": 45, "magnetic_order": "antiferromagnetic"}, "notes_on_the_results": {"notes": ["Every transition is moved up by 1.43 eV, which makes the least direct gap 2.56 eV, as in HSE06. The band gap in HSE06 is 2.54 eV, and without phonons nothing is absorbed between the two.", "The transition across r²SCAN+U's least direct gap is forbidden or nearly so: its Kane energy 2|p|²/m is under 0.01 eV. The first transition at that point whose mean Kane energy is 1 eV or more lies 2.98 eV higher.", "Direct absorption that is under 1 per μm, but can still matter in a thick piece, begins at the least direct gap of 2.56 eV.", "Some polarisation reaches 1 per μm at 2.92 eV, and at 3.00 eV all of them do, a spread of 0.08 eV. The first polarisation lies at 42° from a and the last at 43° from a, 85° apart.", "Up to 10 eV, the mean ε₂, smoothed by 0.1 eV, has 5 peaks, of which the lowest in energy and the most prominent are 3.7 at 3.1 eV, 1.1 at 3.8 eV, 4.6 at 6.5 eV and 5.6 at 8.0 eV.", "The mean index rises by 0.1307 from 656 to 486 nm, for an Abbe number of 10.3, which doesn't count, since the crystal absorbs at or near those wavelengths.", "Sunlight (AM1.5G) offers 5.7 mA/cm² above the band gap of 2.54 eV, of which a film 500 nm thick on a mirror, with no reflection at its front, absorbs 2.1. With only the radiative loss of a perfect absorber with that gap, a film's efficiency would be 4.3%. That is as uncertain as the absorption near the edge.", "The shift exceeds the gap that it corrects, so the strength of the absorption near the edge is uncertain. Where that absorption is strong, the index is uncertain too, even at long wavelengths. In a magnet one shift for all transitions is crude, and those within an ion's own shell, which colour many such crystals, are missing.", "The remaining notes are on the crystal's structure and ground state.", "The crystal's relaxation began in space group P-3m1 with 15 atoms in the primitive cell, and didn't keep that symmetry.", "The lowest calculated mixture of competing phases rests on the fitted energy of V, with which that metal's compounds are usually off by 0.1 eV for each of its atoms, and seldom by over 0.3. Alloys and other metal-rich compounds of V are left out in r²SCAN+U, and one of them might lower the mixture."]}, "run_times": {"this_property": ["HSE06 single point with band energies (30 atoms, 30 k-points, bands at 4 k-points, spin-polarised): 2.4 min on 16 vCPUs (AMD EPYC).", "r²SCAN+U single point with independent-particle optics (30 atoms, 120 k-points, 60-point k-mesh for the optics, 269 bands, k·p interpolation between the k-points, spin-polarised): 2.9 min on 16 vCPUs (AMD EPYC).", "r²SCAN+U single point with independent-particle optics (30 atoms, 120 k-points, 1 k-point for the optics, 99 empty bands, spin-polarised): 2.5 min on 16 vCPUs (AMD EPYC).", "Together these used 2.1 vCPU-hours."]}}